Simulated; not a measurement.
{"formula": "YAu2Si2", "space_group": "I4/mmm", "property": "surface energy and work function", "of": {"face": "(0 0 1)", "termination": "half a plane of Au, with Si at 1.40 Å beneath it as cut"}, "method": {"name": "r²SCAN on a slab", "program": "dft", "known_error": "In our r²SCAN tests, work functions were 0.2 eV too low on average and up to 0.7 (37 faces of 16 crystals), and five elements' mean surface energies within 21% of measurement; compounds' are untested."}, "notes": ["The surface stress is rough: in our test on one face of a metal, it went from 0.8 to 1.9 N/m with the mesh and the thickness.", "The cut leaves half of one plane on each side, and a face that ends in a whole plane can have very different values.", "The cut breaks 22.2 Au–Si (2.54 Å), 22.2 Y–Au (3.32 Å) and 11.1 Au–Au (3.00 Å) bonds per nm², for the two new faces together.", "The slab is bare and stoichiometric. A learned potential (PET-OMat) chose its cut and starting positions, from which r²SCAN relaxed it. A reconstruction may have been missed, and no other thickness was tried.", "The values leave out spin–orbit coupling."], "values": {"surface_energy_J_per_m2": 1.03, "work_function_eV": 4.36, "tensile_surface_stress_averaged_over_directions_N_per_m": 0.7, "outer_atoms_move_out_from_slab_middle_A": {"Au": -0.56}}, "structure": {"cell": {"a": 4.248, "c": 10.182}, "sites": [["Y", "2a", 0, 0, 0], ["Au", "4d", 0, 0.5, 0.25], ["Si", "4e", 0, 0, 0.3875]], "relaxed_in": "r²SCAN", "starting_structure": "a calculated one from the Materials Project", "slab": {"atoms": 30, "thickness_A": 15.3, "surface_cell": {"a": 6.01, "b": 6.01, "gamma": 90.0}}}, "ground_state": {"method": "r²SCAN", "program": "dft", "energy_above_hull_meV_per_atom": 7, "magnetic_order": "none"}, "run_times": {"this_property": ["The learned potential PET-OMat, first guess at the structure, which DFT may not use (5 atoms): 10 s on 4 vCPUs (AMD EPYC).", "The learned potential PET-OMat, screening and relaxations of candidate slabs, 3 runs (at most 112 atoms): from 26 s (1 face) to 2.5 min (12 faces) on 16 vCPUs (Intel Xeon), summing to 3.5 min.", "r²SCAN relaxation in a fixed cell, 4 runs (cell with vacuum): from 36 s (30 atoms, 36 k-points, 5 steps) to 66 s (20 atoms, 81 k-points, 7 steps) on 16 vCPUs (AMD EPYC), summing to 3.8 min.", "r²SCAN single point, 6 runs: from 15 s (10 atoms, 1,053 k-points) to 56 s (20 atoms, 169 k-points, cell with vacuum) on 16 vCPUs (AMD EPYC), summing to 4.0 min.", "r²SCAN single point, 2 runs (5 atoms): 1.7 min (2,873 k-points) and 2.6 min (2,275 k-points) on 4 vCPUs (AMD EPYC).", "Together these used 3.3 vCPU-hours.", "These runs were for 4 cuts of its faces together."]}}